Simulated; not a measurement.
{"formula": "C13H10BrNO2", "space_group": "P-1", "property": "band gap", "method": {"name": "HSE06, without phonons or spin–orbit coupling, but for the values that name the coupling", "program": "dft", "known_error": ""}, "notes": ["Coordinates of k are in the reciprocal axes of the conventional cell."], "structure": {"cell": {"a": 5.925, "b": 8.572, "c": 11.539, "alpha": 88.75, "beta": 82.79, "gamma": 72.68}, "sites": [["C", "2i", 0.0323, 0.0859, 0.1799], ["C", "2i", 0.0567, 0.9318, 0.2264], ["C", "2i", 0.0669, 0.7216, 0.5384], ["C", "2i", 0.0846, 0.5822, 0.6067], ["C", "2i", 0.1074, 0.5873, 0.2647], ["C", "2i", 0.1075, 0.1515, 0.7899], ["C", "2i", 0.1218, 0.439, 0.3279], ["C", "2i", 0.1557, 0.8446, 0.8836], ["C", "2i", 0.1515, 0.1595, 0.4606], ["C", "2i", 0.2982, 0.0773, 0.8522], ["C", "2i", 0.3219, 0.9245, 0.9003], ["C", "2i", 0.3412, 0.3174, 0.329], ["C", "2i", 0.3546, 0.1779, 0.3934], ["H", "2i", 0.1555, 0.152, 0.1957], ["H", "2i", 0.1961, 0.8794, 0.2808], ["H", "2i", 0.1603, 0.0513, 0.5123], ["H", "2i", 0.2737, 0.6039, 0.2212], ["H", "2i", 0.2685, 0.3797, 0.6602], ["H", "2i", 0.3999, 0.6484, 0.4781], ["H", "2i", 0.4278, 0.141, 0.8622], ["H", "2i", 0.4705, 0.8667, 0.9479], ["H", "2i", 0.4983, 0.3364, 0.2794], ["H", "2i", 0.4771, 0.9169, 0.607], ["O", "2i", 0.2598, 0.7409, 0.4705], ["O", "2i", 0.2989, 0.4705, 0.6064], ["N", "2i", 0.0952, 0.3029, 0.7398], ["Br", "2i", 0.1936, 0.6304, 0.9423]], "relaxed_in": "r²SCAN+rVV10", "starting_structure": "a measured one from the Crystallography Open Database"}, "values": {"band_gap_eV": 3.04, "gap_type": "indirect", "valence_top_at": "zone-boundary point k = (0, 0.5, 0)", "conduction_bottom_at": "zone-boundary point k = (0.5, 0.5, 0)", "least_direct_gap_eV": 3.07, "least_direct_gap_at": "zone-boundary point k = (0, 0.5, 0)", "band_gap_with_spin_orbit_eV": 3.04}, "ground_state": {"method": "r²SCAN+rVV10", "program": "dft", "energy_above_hull_meV_per_atom": 267, "band_gap_eV": 2.31, "magnetic_order": "none"}, "notes_on_the_results": {"notes": ["Spin–orbit coupling doesn't change the gap in r²SCAN on this structure, and so is taken not to change HSE06's."]}, "run_times": {"this_property": ["HSE06 single point with band energies (54 atoms, 24 k-points, bands at 4 k-points): 44 s on 32 vCPUs (Intel Xeon).", "r²SCAN single point, 2 runs (54 atoms): 7 s (24 k-points) and 33 s (100 k-points) on 16 vCPUs (Intel Xeon).", "r²SCAN single point with band energies, 3 runs (54 atoms, 24 k-points): from 6 s (bands at 15 k-points) to 43 s (bands at 111 k-points) on 16 vCPUs, summing to 85 s.", "r²SCAN+SOC single point with band energies (54 atoms, 24 k-points, with a search for the band edges over many further k-points): 15 s on 16 vCPUs (AMD EPYC).", "Together these used 61 vCPU-minutes.", "Of these, the runs added for a study of the band edges with spin–orbit coupling (methods run: r²SCAN, r²SCAN+SOC) used 37 vCPU-minutes.", "A calculation may also rest on runs that weren't added for it."]}}